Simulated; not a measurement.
{"formula": "Tl2MoO4", "space_group": "C2", "property": "spontaneous polarisation and its reversal", "method": {"name": "r²SCAN, by the Berry phase along a path from a relaxed non-polar structure, at 0 K", "program": "The DFT code, with our own scripts for that structure, the path, the branch and the barrier", "known_error": "In our tests on 22 ferroelectric phases, the polarisation at 0 K was typically 28% from the one measured at finite temperature and usually too high, by half or more in all five with barriers under 5 meV per atom. At worst it was 6.6 times the measured one in SrBi₂Ta₂O₉ and 3.5 times in Sn₂P₂S₆, or 1.9 and 2.3 times other published values, which we took up only after seeing those misses. No measurement tests the barrier or the field."}, "notes": ["The polarisation is the change from the reference, a non-polar structure halfway to the reversed crystal, on the one branch that the Berry phase follows over 7 points of a path from there to the crystal, which are interpolated and not relaxed. It is the charge that this route carries, and one that moves other atoms, or turns whole molecules, can give another size or the opposite sign.", "The reference was relaxed with its symmetry held, and is given with its own axes, origin and order of sites.", "The reference is the top of the path. Another route could be easier.", "Of six far references that were found, DFT was given only the one that a learned potential, PET-OMat, chose after relaxing each itself. No value here is the potential's.", "References were sought only in the crystal's primitive cell. An antipolar order that needs a larger cell wasn't tried, and could lie far lower, even below the crystal.", "The tests that give the known error had no compound of Tl.", "The values leave out spin–orbit coupling.", "The remaining notes are on the crystal's structure and ground state.", "In a wide-gap oxide of Ti, V, Nb, Ta, Mo or W, the gap in r²SCAN is typically 0 to 15% below the measured edge of absorption, by our tests.", "With spin–orbit coupling a gap in r²SCAN is usually too narrow, so it needn't be nearer the real one than the gap without."], "caution": "Some of these results are doubtful; see the notes after them.", "structure": {"cell": {"a": 10.454, "b": 6.498, "c": 8.046, "beta": 91.41}, "sites": [["Tl", "2a", 0, 0, 0], ["Tl", "2b", 0, 0.0422, 0.5], ["Tl", "4c", 0.164, 0.4974, 0.8183], ["Mo", "4c", 0.1609, 0.5194, 0.3075], ["O", "4c", 0.0506, 0.7259, 0.3024], ["O", "4c", 0.0841, 0.3151, 0.1973], ["O", "4c", 0.1981, 0.4369, 0.5125], ["O", "4c", 0.1973, 0.0928, 0.7943]], "relaxed_in": "r²SCAN", "starting_structure": "a calculated one from the Materials Project"}, "values": {"spontaneous_polarisation_μC_per_cm2": 4.2, "switching_barrier_upper_bound_meV_per_atom": 9.2, "polar_well_depth_upper_bound_meV_per_atom": 9.2, "ideal_switching_field_upper_bound_MV_per_cm": null, "its_components_along_the_axes_μC_per_cm2": {"b": -4.2}, "quanta_between_branches_μC_per_cm2": {"b": 38.1}, "shifts_along_the_polarisation_Å": {"Tl1": 0.12, "Tl2": -0.16, "Tl3": 0.13, "Mo": -0.01, "O1": 0.12, "O2": -0.16, "O3": 0.52, "O4": -0.49}, "reference_band_gap_eV": 3.38, "reference_energy_above_the_crystal_meV_per_atom": 9.2, "reference_structure": {"space_group": "C2/m", "cell": {"a": 10.636, "b": 6.273, "c": 8.306, "beta": 91.01}, "sites": [["Tl", "2a", 0, 0, 0], ["Tl", "2c", 0, 0, 0.5], ["Tl", "4i", 0.3405, 0, 0.1806], ["Mo", "4i", 0.3367, 0, 0.6832], ["O", "4i", 0.1843, 0, 0.7643], ["O", "4i", 0.3271, 0, 0.4697], ["O", "8j", 0.0797, 0.2731, 0.247]]}}, "ground_state": {"method": "r²SCAN", "program": "dft", "energy_above_hull_meV_per_atom": 0, "magnetic_order": "none"}, "notes_on_the_results": {"notes": ["The shifts of the crystal's sites run from the reference to the crystal, and are measured from the mean of the O atoms. The largest shift in any direction is 0.61 Å, of O.", "No switching field is given, since the polarisation, as interpolated over 4 even steps, grows only slowly along part of the path, or falls there.", "The path has a gap at every point that was calculated.", "The search went on to far references, which take a large shear, or a shift of over 1.2 Å for some atom or 0.56 Å as a root mean square. Their paths' values are printed only for comparison, since a real crystal may well not switch by so long a route.", "A far one, in space group C222_1, lies 16.7 meV per atom above the crystal. Its unrelaxed path's barrier is 16.7 meV per atom, and it carries 4.2 μC/cm²."]}, "run_times": {"this_property": ["r²SCAN relaxation, 4 runs (14 atoms): from 10 s to 18 s (both of those: 144 k-points, 2 steps) on 16 vCPUs (Intel Xeon), summing to 58 s.", "r²SCAN relaxation (14 atoms, 45 k-points, 9 steps): 28 s on 4 vCPUs (Intel Xeon).", "r²SCAN single point with band energies, 3 runs (14 atoms): from 7 s (36 k-points, bands at 73 k-points) to 7 s (45 k-points, bands at 53 k-points) on 16 vCPUs, summing to 21 s.", "r²SCAN single point with band energies, 4 runs (14 atoms): from 18 s (36 k-points, bands at 15 k-points) to 34 s (45 k-points, bands at 27 k-points) on 4 vCPUs (Intel Xeon), summing to 97 s.", "r²SCAN single point with Berry-phase polarisation, 16 runs (14 atoms, 48 k-points): 12 to 21 s each on 4 vCPUs (Intel Xeon), summing to 4.8 min.", "The learned potential PET-OMat, screening of polarisation-switching paths (14 atoms, 6 paths): 46 s on 4 vCPUs (Intel Xeon).", "Together these used 52 vCPU-minutes."]}}